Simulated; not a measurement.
{"formula": "Sr2Zn4Ge3Bi", "space_group": "P-4m2", "property": "electric field gradients and quadrupole couplings", "method": {"name": "r²SCAN", "program": "dft", "known_error": "In our tests on 74 crystals, 83 quadrupole couplings of various elements lay typically 10% from the measured ones, and within 25% four times in five, though small ones can be far off."}, "notes": ["The gradients are for atoms at rest. Vzz is the tensor's principal value of largest size. A coupling is the size of eQVzz/h, for the isotope's tabulated quadrupole moment Q (Stone, IAEA, INDC(NDS)-0833, 2021, and for Bi arXiv:2503.19488). A site's number counts its element's sites in the structure's order. The gradients are calculated with harder PAW data than usual, which can change the gradients at elements other than Bi by about a tenth.", "Spin–orbit coupling is left out, which can move the gradients at and beside Bi. In our tests it moved some heavy elements' by next to nothing, and Bi's in Bi₂Se₃ by over half."], "caution": "Some of these results are doubtful; see the notes after them.", "values": {"sites": {"Sr": {"Vzz_1e21_V_per_m2": 2.22, "asymmetry": 0.31, "isotope": "87Sr", "quadrupole_coupling_size_MHz": 16.4, "highest_NQR_line_MHz": 2.71}, "Zn1": {"Vzz_1e21_V_per_m2": -1.73, "asymmetry": 0.0, "isotope": "67Zn", "quadrupole_coupling_size_MHz": 5.11, "highest_NQR_line_MHz": 1.53}, "Zn2": {"Vzz_1e21_V_per_m2": -1.76, "asymmetry": 0.0, "isotope": "67Zn", "quadrupole_coupling_size_MHz": 5.2, "highest_NQR_line_MHz": 1.56}, "Zn3": {"Vzz_1e21_V_per_m2": -4.68, "asymmetry": 0.28, "isotope": "67Zn", "quadrupole_coupling_size_MHz": 13.8, "highest_NQR_line_MHz": 4.08}, "Ge1": {"Vzz_1e21_V_per_m2": -11.8, "asymmetry": 0.0, "isotope": "73Ge", "quadrupole_coupling_size_MHz": 55.9, "highest_NQR_line_MHz": 9.31}, "Ge2": {"Vzz_1e21_V_per_m2": 0.4, "asymmetry": 0.55, "isotope": "73Ge", "quadrupole_coupling_size_MHz": 1.88, "highest_NQR_line_MHz": 0.306}, "Bi": {"Vzz_1e21_V_per_m2": -48.2, "asymmetry": 0.0, "Vzz_axis": "along c", "isotope": "209Bi", "quadrupole_coupling_size_MHz": 492, "highest_NQR_line_MHz": 82.0}}}, "structure": {"cell": {"a": 4.549, "c": 10.653}, "sites": [["Sr", "2g", 0, 0.5, 0.2352], ["Zn", "1a", 0, 0, 0], ["Zn", "1b", 0.5, 0.5, 0], ["Zn", "2g", 0, 0.5, 0.6462], ["Ge", "1c", 0.5, 0.5, 0.5], ["Ge", "2g", 0, 0.5, 0.8751], ["Bi", "1d", 0, 0, 0.5]], "relaxed_in": "r²SCAN", "starting_structure": "a calculated one from the Alexandria database"}, "ground_state": {"method": "r²SCAN", "program": "dft", "energy_above_hull_meV_per_atom": 70, "magnetic_order": "none"}, "notes_on_the_results": {"notes": ["By Löwdin's projections, Bi's p orbital along the axis of Vzz holds 1.41 electrons, and the two across it 1.14 each on average. These counts move charge from anions to cations, so they compare only between sites with like neighbours, and to about 0.03 electron. In our tests such counts followed large changes of a gradient, but not always those of about 10%.", "At Sr, Zn1, Zn2, Zn3, Ge1 and Ge2, a coarser mesh of k-points may change the gradient by up to a quarter, or by 0.04 × 10²¹ V/m² where it is small."]}, "run_times": {"this_property": ["r²SCAN single point with electric field gradients (10 atoms, 1,800 k-points, 800 eV cutoff): 84 s on 16 vCPUs (AMD EPYC).", "r²SCAN single point with electric field gradients (10 atoms, 784 k-points, 800 eV cutoff): 2.3 min on 4 vCPUs (AMD EPYC).", "r²SCAN single point (10 atoms, 384 k-points): 23 s on 4 vCPUs (AMD EPYC).", "Together these used 33 vCPU-minutes."]}}